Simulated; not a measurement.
{"formula": "La2TiO5", "space_group": "Pnma", "property": "point defect", "of": {"defect": "Al on Ti's site"}, "method": {"name": "r²SCAN supercell at one k-point, searched from several starting structures in PBEsol, relaxed in VASP, given its energies by single points in our DFT code, corrected for its size, and set against HSE06's band edges", "program": "VASP 6.6.1 for the supercells' structures, with our DFT code for their energies, our DFT code for the band edges and the permittivity, and pydefect 0.10.1 for the correction", "known_error": "Twenty-four acceptors' levels were 0.26 eV from measured ones on average, and mostly too deep; formation energies were 0.5 eV off for Schottky and Frenkel pairs, nearly all in halides, and a like calculation of neutral oxygen vacancies was 0.8 eV off. All those tests but the oxygen vacancies' had VASP's energies for the supercells, and not our DFT code's. The cells weren't relaxed again in our DFT code, which would usually change the energies only slightly. A capture's relaxation and emission peak are more sensitive to that."}, "notes": ["Charges from +3 to −1 were calculated, in a supercell of 96 atoms whose images lie 11.0 Å apart. There, at one mean-value k-point, away from Γ, VASP relaxed 15 defect structures with PBEsol, and then, with r²SCAN, the best at each charge that the defect held. A relaxation stops, often at its first step in the second functional, once it is predicted to gain under 4 meV more in the first or 8 meV in the second, and that gain is counted. One that runs out of steps may have up to 50 meV left. The size correction (after Kumagai and Oba) uses a static permittivity of 15 to 72 by axis.", "Its structure at a charge of +1 isn't described here, and may differ by bonds that are broken or made. Only the nearest neighbours are listed, so longer bonds may be left out. In such a compound of Ti, HSE06's gap may be too wide as well as too narrow, and the levels' depths err with it. The edges' error also passes into the formation energies of charged states, and of those with a shallow or localised carrier.", "The remaining notes are on the crystal's structure and ground state.", "In a wide-gap oxide of Ti, V, Nb, Ta, Mo or W, the gap in r²SCAN is typically 0 to 15% below the measured edge of absorption, by our tests."], "caution": "Some of these results are doubtful; see the notes after them.", "values": {"host_band_gap_eV": 5.12, "stable_charges": null, "transition_levels": [{"charges": "+2/+1", "above_valence_band_eV": null, "below_conduction_band_eV": null}, {"charges": "+1/-1", "above_valence_band_eV": null, "below_conduction_band_eV": null}], "formation_energy_with_fermi_level_at_valence_band_top_eV": {"+2": null, "+1": null, "0": 1.68, "-1": 2.76}, "formation_energy_with_fermi_level_in_mid_gap_eV": 0.19, "growth_for_these_energies": {"favours_the_defect": "most", "chemical_potentials_from_elements_at_0_K_eV": {"Al": -7.23, "Ti": -8.81}, "in_equilibrium_with": ["O₂ gas at 1000 K and 1 bar", "solid La₂O₃ from the Materials Project", "solid LaAlO₃ from the Materials Project"]}, "unpaired_electrons": {"+2": null, "+1": 0, "-1": 0}, "capture_of_a_carrier": {"charge_before": 0, "captures": "electron", "zero_phonon_line_eV": 4.05, "relaxation_energy_eV": null, "mean_phonon_energy_meV": null, "huang_rhys_factor": null, "classical_barrier_to_nonradiative_capture_eV": null, "emission_peak_if_radiative_eV": null, "emission_width_at_300_K_eV": null}}, "structure": {"cell": {"a": 11.038, "b": 3.929, "c": 11.431}, "sites": [["La", "4c", 0.096, 0.25, 0.2157], ["La", "4c", 0.1364, 0.25, 0.5608], ["Ti", "4c", 0.1935, 0.25, 0.8722], ["O", "4c", 0.0385, 0.25, 0.8299], ["O", "4c", 0.2264, 0.25, 0.0337], ["O", "4c", 0.2618, 0.25, 0.3758], ["O", "4c", 0.2811, 0.25, 0.7298], ["O", "4c", 0.4915, 0.25, 0.102]], "relaxed_in": "r²SCAN", "starting_structure": "a measured one from the Crystallography Open Database"}, "ground_state": {"method": "r²SCAN", "program": "our DFT code", "energy_above_hull_meV_per_atom": 0, "magnetic_order": "none"}, "notes_on_the_results": {"notes": ["Aligned by the mean electrostatic potential, HSE06's valence-band top lies 0.69 eV below r²SCAN's, and its conduction-band bottom 0.60 eV above r²SCAN's, whose gap is 3.84 eV with the supercell's settings. Unless it is said below, a deep level stays put while those edges move, so its depth changes by that edge's shift.", "The formation energies and levels are from single points in our DFT code with r²SCAN, at the same k-point, on the structures that VASP relaxed: the perfect cell's and the defect's at charges of +3, +2, +1, 0 and −1. The elements' energies are our DFT code's too, as the chemical potentials are. The structures, the spins, the orbitals that decide which states count and the relaxation that follows a capture are VASP's. So are r²SCAN's own gap and band edges above, and the energy by which the perfect crystal traps a carrier, which therefore compares only roughly with the energies here.", "At a charge of −1, it has 5 O at 1.77 to 2.13 Å, where Ti had 5 O at 1.78 to 2.03 Å. At a charge of +2, with one unpaired electron and 90% of the atoms' spin on two O, it has 4 O at 1.72 to 1.86 Å, where Ti had 5 O at 1.78 to 2.03 Å (of which 1 O is now 2.71 Å away), and lies 0.4 Å off the site, and 2 O atoms have moved 2.4 to 2.9 Å off their sites, and two O have formed a bond of 1.36 Å.", "At a charge of 0 the defect can capture an electron from the conduction-band bottom, which frees 4.05 eV. The energy that the atoms then give to phonons is too sensitive to the small forces that were left on the initial structure, so it isn't given, and nor is what follows from it. Any error in HSE06's gap passes into these energies. This capture is at the level (0/−1), 1.08 eV above the valence-band top and 4.05 eV below the conduction-band bottom. That isn't among the levels above, since the state at a charge of 0 misses being stable by 0.07 eV where it comes nearest. In that state, with one unpaired electron and 58% of the atoms' spin on one O, it has 5 O at 1.76 to 2.02 Å, where Ti had 5 O at 1.78 to 2.03 Å. The electron is taken from its band's edge, though by this method it first traps itself in this crystal, by 0.76 eV, which would lower the zero-phonon line by as much.", "The closed shell at a charge of +1 came out unstable beside a stable open one, from whose structure it wasn't started. So a lower form or spin of it may have been missed, and its energy and levels aren't settled.", "These numbers aren't settled, and are only for information. With the Fermi level at the valence-band top, the formation energy came out at 1.67 eV at a charge of +1.", "O₂ is taken as no richer than at 1000 K and 1 bar, and all else is at 0 K. With the Fermi level near enough to the valence-band top, or less than 2.37 eV below the conduction-band bottom, its energy is below zero, so it would form until it had pushed the Fermi level back.", "With two or more holes, this defect may have a lower structure than the search found, since two O atoms can then bond, and not every pair was tried. So the values that this is likeliest to change aren't given, and the others are for the structures that were found."]}, "run_times": {"this_property": ["Our DFT code, r²SCAN single point, 7 runs: from 21 s (32 atoms, 20 k-points) to 4.0 min (96 atoms, 1 k-point, spin-polarised) on 4 vCPUs, summing to 11 min.", "Our DFT code, HSE06 single point with band energies (32 atoms, 12 k-points, bands at 2 k-points): 4.9 min on 16 vCPUs (AMD EPYC).", "Our DFT code, r²SCAN single point with band energies (32 atoms, 48 k-points, bands at 4 k-points): 12 s on 16 vCPUs (AMD EPYC).", "Our DFT code, r²SCAN DFPT Γ-point phonons, permittivity and Born charges with their ground state (32 atoms, 20 k-points, further k-points of its own for the field's response): 1.9 min on 16 vCPUs (AMD EPYC).", "pydefect, finite-size charge corrections, 19 runs: 2 to 5 s each on 4 vCPUs, summing to 70 s.", "Its runs, timed or not, include those on the perfect crystal, and any on an element, but not those behind its hull of competing phases."]}}